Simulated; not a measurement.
{"conductor": "Ru (hcp)", "space_group": "P6_3/mmc (194)", "shape": "a free-standing (11-20) film", "atoms_in_the_bare_cut's_repeat": "Ru10", "nominal_thickness_nm_at_r²SCAN's_lattice": 0.68, "series": ["The (11-20) films of Ru (hcp)", "Conductors' bare films of about 0.7 nm in thickness"], "about": "The ballistic conductance counts the channels that are open along the current, with the atoms at rest. It's the most that this perfect periodic structure could pass, with ideal contacts, and isn't a resistivity: a real line conducts far less once it's longer than a mean free path, and roughness can scatter its surface's states most.", "method": "Plane-wave PAW DFT in VASP, in r²SCAN, PBEsol, RPBE and PBEsol+SOC, at 450 eV, with the datasets Ru_pv, about 15 Å of vacuum and no dipole correction. The structure is r²SCAN's, and in PBEsol and RPBE it's scaled evenly to that method's own bulk volume, without being relaxed again. PBEsol+SOC adds spin–orbit coupling to PBEsol's converged potential, without further self-consistency. The self-consistent run, which gives the work function, has a Gaussian smearing of 0.06 eV, and k-points that span 60 Å or more. In its fixed potential we took the bands and their slopes at 990 k-points in r²SCAN, on a mesh that is 3 times as fine near the Fermi level. Our own script then continued each level linearly across its cell of that mesh, found the chemical potential at 300 K, and averaged the number of open channels over the electrons' energies. The bulk's values are calculated likewise, along the same direction. The nominal thickness is that of a layer that holds the conductor's atoms at the bulk's mean volume for an atom. The excess energy is at 0 K, over as much of the bulk crystal as its atoms make. 1 fΩ m² is 10⁻¹⁵ Ω m², and one quantum is 77.5 µS.", "structure_found_by": "It's a flat cut through the crystal. It keeps r²SCAN's bulk lattice along its plane, in the shortest repeat. PBEsol relaxed all its atoms, both as cut and from a shaken start with no symmetry. The shaken one ended no lower, to within 5 meV, so r²SCAN then relaxed the other. Longer repeats and other packings weren't searched, so it needn't be the lowest form, and a real film might reconstruct or break up. r²SCAN's relaxation has 0.1 eV of smearing, and k-points that span 40 Å or more. With those it also tried a start with parallel moments and one with mixed signs. The cell is 0.136 eV lower with moments, so it was relaxed again with them, and the other methods start from those. Each method's final run also started from larger moments, whose state is taken, with no further relaxation, if it's over 3 meV lower. Another magnetic order may be lower still.", "tests": "Our sums gave free electrons' exact conductance within 1% in one, two and three dimensions, but they can miscount at a node or a small gap, usually upwards, unless the mesh there is very fine. Several metals' bulk conductances are within about 1% of those that a second code, our DFT code, gave by another method, and CoSi's and CuAl2's within 3%. A finer mesh moved most tested bulks' by at most about 1%. In seven films, of Cu, Ru, Mo, NiAl, MoP, CoSi and NbAs, a cutoff of 600 eV, 5 Å more vacuum, denser k-points or a finer mesh for the bands moved r²SCAN's conductance by at most 1.1%, its excess energy by 0.4% and its work function by 0.03 eV (0.7%). ", "lab_check": "The conductance hasn't been checked against measurements. The work functions missed our check, on 24 clean faces of ten elements, in films of 1.5 nm or more, against Derry, Kern and Worth's recommended values (as arXiv:1902.07811 quotes them). On average r²SCAN's were 0.28 eV (5.9%) off, PBEsol's 0.20 eV (4.2%) and RPBE's 0.41 eV (8.7%), mostly too low, where our mark was 5%. Their changes between faces were 38 to 43% off, against a mark of 35%, though about 89% had the right sign.", "doubts": ["Some of these results are doubtful; see the notes after them."], "results": {"r²SCAN": {"ballistic_conductance_along": {"[0001]": {"in_quanta_of_2e2_over_h_per_nm_of_width": 9.72, "per_area_of_the_cross_section_per_fOhm_m2": 1.11, "the_bulk's_per_fOhm_m2": 1.68, "over_the_bulk's": 0.662, "quanta_with_the_chemical_potential_shifted_by_eV": {"-0.2": 10.5, "-0.1": 10.2, "+0.1": 10.2, "+0.2": 10.9}, "percent_in_the_up_spin": 51, "conductivity_over_the_bulk's_if_all_states_had_one_lifetime": 0.414}, "[1-100]": {"in_quanta_of_2e2_over_h_per_nm_of_width": 5.96, "per_area_of_the_cross_section_per_fOhm_m2": 0.682, "the_bulk's_per_fOhm_m2": 1.41, "over_the_bulk's": 0.485, "quanta_with_the_chemical_potential_shifted_by_eV": {"-0.2": 6.4, "-0.1": 5.8, "+0.1": 6.6, "+0.2": 8.25}, "percent_in_the_up_spin": 58, "conductivity_over_the_bulk's_if_all_states_had_one_lifetime": 0.178}}, "density_of_states_at_the_chemical_potential_per_eV_and_atom_of_the_conductor": 0.907, "the_bulk's_density_of_states": 0.771, "work_function_eV": 4.36, "excess_energy_eV_per_atom": 0.88, "excess_energy_per_nominal_surface_J_m2": 3.52, "moments_in_the_atoms'_spheres_muB": {"least": 0.04, "most": 1.02, "sum": 4.36}}, "PBEsol": {"lengths_scaled_by": 0.9942, "ballistic_conductance_along": {"[0001]": {"in_quanta_of_2e2_over_h_per_nm_of_width": 12.1, "per_area_of_the_cross_section_per_fOhm_m2": 1.39, "the_bulk's_per_fOhm_m2": 1.69, "over_the_bulk's": 0.822, "quanta_with_the_chemical_potential_shifted_by_eV": {"-0.2": 10.8, "-0.1": 12.5, "+0.1": 12.7, "+0.2": 12.4}, "conductivity_over_the_bulk's_if_all_states_had_one_lifetime": 0.424}, "[1-100]": {"in_quanta_of_2e2_over_h_per_nm_of_width": 7.05, "per_area_of_the_cross_section_per_fOhm_m2": 0.811, "the_bulk's_per_fOhm_m2": 1.42, "over_the_bulk's": 0.572, "quanta_with_the_chemical_potential_shifted_by_eV": {"-0.2": 8.05, "-0.1": 8.28, "+0.1": 7.28, "+0.2": 7.13}, "conductivity_over_the_bulk's_if_all_states_had_one_lifetime": 0.211}}, "density_of_states_at_the_chemical_potential_per_eV_and_atom_of_the_conductor": 1.38, "the_bulk's_density_of_states": 0.777, "work_function_eV": 4.56, "excess_energy_eV_per_atom": 0.949, "excess_energy_per_nominal_surface_J_m2": 3.84, "moments_in_the_atoms'_spheres_muB": "none"}, "RPBE": {"lengths_scaled_by": 1.0099, "ballistic_conductance_along": {"[0001]": {"in_quanta_of_2e2_over_h_per_nm_of_width": 12.0, "per_area_of_the_cross_section_per_fOhm_m2": 1.36, "the_bulk's_per_fOhm_m2": 1.65, "over_the_bulk's": 0.824, "quanta_with_the_chemical_potential_shifted_by_eV": {"-0.2": 10.9, "-0.1": 11.4, "+0.1": 11.6, "+0.2": 12.3}, "percent_in_the_up_spin": 53, "conductivity_over_the_bulk's_if_all_states_had_one_lifetime": 0.445}, "[1-100]": {"in_quanta_of_2e2_over_h_per_nm_of_width": 7.74, "per_area_of_the_cross_section_per_fOhm_m2": 0.877, "the_bulk's_per_fOhm_m2": 1.38, "over_the_bulk's": 0.634, "quanta_with_the_chemical_potential_shifted_by_eV": {"-0.2": 7.4, "-0.1": 7.59, "+0.1": 6.77, "+0.2": 7.56}, "percent_in_the_up_spin": 48, "conductivity_over_the_bulk's_if_all_states_had_one_lifetime": 0.242}}, "density_of_states_at_the_chemical_potential_per_eV_and_atom_of_the_conductor": 1.54, "the_bulk's_density_of_states": 0.845, "work_function_eV": 4.3, "excess_energy_eV_per_atom": 0.788, "excess_energy_per_nominal_surface_J_m2": 3.09, "moments_in_the_atoms'_spheres_muB": {"least": 0.01, "most": 0.32, "sum": 1.38}}, "PBEsol+SOC": {"lengths_scaled_by": 0.9942, "ballistic_conductance_along": {"[0001]": {"in_quanta_of_2e2_over_h_per_nm_of_width": 10.6, "per_area_of_the_cross_section_per_fOhm_m2": 1.21, "the_bulk's_per_fOhm_m2": 1.66, "over_the_bulk's": 0.731, "quanta_with_the_chemical_potential_shifted_by_eV": {"-0.2": 10.0, "-0.1": 11.2, "+0.1": 11.5, "+0.2": 11.0}, "conductivity_over_the_bulk's_if_all_states_had_one_lifetime": 0.34}, "[1-100]": {"in_quanta_of_2e2_over_h_per_nm_of_width": 6.5, "per_area_of_the_cross_section_per_fOhm_m2": 0.748, "the_bulk's_per_fOhm_m2": 1.41, "over_the_bulk's": 0.531, "quanta_with_the_chemical_potential_shifted_by_eV": {"-0.2": 6.7, "-0.1": 7.23, "+0.1": 6.8, "+0.2": 6.55}, "conductivity_over_the_bulk's_if_all_states_had_one_lifetime": 0.188}}, "density_of_states_at_the_chemical_potential_per_eV_and_atom_of_the_conductor": 1.4, "the_bulk's_density_of_states": 0.78}}, "agreement_on_the_conductance_per_area": {"[0001]": {"range_across_methods_as_percent_of_their_mean": 22, "it_is": "below the bulk's in every method"}, "[1-100]": {"range_across_methods_as_percent_of_their_mean": 25, "it_is": "below the bulk's in every method"}}, "inside_the_film": {"about": "In r²SCAN. The shares of the conductance along [0001] weigh each state by its projections on the atoms' spheres, which favour d orbitals.", "layers": 5, "spacings_of_the_top_layers_in_the_bulk_and_here_A": [[1.354, 1.24], [1.354, 1.362], [1.354, 1.362]], "percent_of_the_conductance_by_layer_from_the_top": [["Ru2", 22.7], ["Ru2", 18.0], ["Ru2", 18.5], ["Ru2", 18.0], ["Ru2", 22.7]]}, "structure_in_r²SCAN": {"repeat_A": [[4.2646, 0.0, 0.0], [0.0, 4.6915, 0.0]], "currents'_directions": {"[0001]": [1.0, 0.0, 0.0], "[1-100]": [0.0, 1.0, 0.0]}, "atoms_A": [["Ru", 3.198, 0.748, 7.597], ["Ru", 1.066, -0.748, 7.597], ["Ru", 3.198, 3.075, 8.838], ["Ru", 1.066, 1.617, 8.838], ["Ru", 3.198, 0.775, 10.2], ["Ru", 1.066, -0.775, 10.2], ["Ru", 3.198, 3.075, 11.562], ["Ru", 1.066, 1.617, 11.562], ["Ru", 3.198, 0.748, 12.803], ["Ru", 1.066, -0.748, 12.803]], "their_moments_muB": [1.02, 1.02, 0.04, 0.04, 0.05, 0.05, 0.04, 0.04, 1.02, 1.02]}, "notes_on_the_results": {"doubts": ["It has moments in r²SCAN, unlike the bulk in these runs. r²SCAN tends to overestimate a metal's moments, so they may be too large or spurious.", "The methods differ by over half on the largest moment, which is part of their spread."]}, "run_times": ["r²SCAN relaxation of a bulk crystal, in VASP, 2 runs (2 atoms): 24 to 67 s each on 16 vCPUs (AMD EPYC).", "r²SCAN bands of a bulk crystal, in VASP (2 atoms): 178 s on 16 vCPUs (AMD EPYC).", "PBEsol relaxation of a bulk crystal, in VASP, 2 runs (2 atoms): 9 to 29 s each on 16 vCPUs (AMD EPYC).", "PBEsol bands of a bulk crystal, in VASP (2 atoms): 74 s on 16 vCPUs (AMD EPYC).", "RPBE relaxation of a bulk crystal, in VASP, 2 runs (2 atoms): 18 to 44 s each on 16 vCPUs (AMD EPYC, Intel Xeon).", "RPBE bands of a bulk crystal, in VASP (2 atoms): 67 s on 16 vCPUs (AMD EPYC).", "PBEsol bands with spin–orbit coupling of a bulk crystal, in VASP (2 atoms): 340 s on 16 vCPUs (AMD EPYC).", "PBEsol relaxation of a film, in VASP, 2 runs (10 atoms): 203 to 352 s each on 16 vCPUs (AMD EPYC).", "r²SCAN relaxation of a film, in VASP, 2 runs (10 atoms): 599 to 1,481 s each on 16 vCPUs (AMD EPYC).", "r²SCAN single point of a film, in VASP, 3 runs (10 atoms): 527 to 755 s each on 16 vCPUs (AMD EPYC, Intel Xeon).", "r²SCAN bands of a film, in VASP (10 atoms): 13,413 s on 16 vCPUs (AMD EPYC).", "r²SCAN single point of a bulk crystal, in VASP (2 atoms): 169 s on 16 vCPUs (AMD EPYC).", "PBEsol bands of a film, in VASP (10 atoms): 7,470 s on 16 vCPUs (AMD EPYC).", "PBEsol single point of a film, in VASP (10 atoms): 492 s on 16 vCPUs (AMD EPYC).", "PBEsol single point of a bulk crystal, in VASP (2 atoms): 39 s on 16 vCPUs (Intel Xeon).", "RPBE bands of a film, in VASP (10 atoms): 6,798 s on 16 vCPUs (Intel Xeon).", "RPBE single point of a film, in VASP (10 atoms): 466 s on 16 vCPUs (Intel Xeon).", "RPBE single point of a bulk crystal, in VASP (2 atoms): 88 s on 16 vCPUs (AMD EPYC).", "PBEsol bands with spin–orbit coupling of a film, in VASP (10 atoms): 13,837 s on 16 vCPUs (AMD EPYC)."]}